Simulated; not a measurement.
{"formula": "Nb2Rh2GaSb", "space_group": "I-42d", "property": "surface energy and band edges", "of": {"face": "(1 0 1)", "terminations": ["Rh, with NbSb at 0.69 Å, Rh at 1.38 Å and NbGa at 2.05 Å beneath it as cut", "NbSb, with Rh at 0.68 Å and NbGa at 1.36 Å beneath it as cut"]}, "method": {"name": "r²SCAN on a slab, with HSE06 for the band edges that are marked so", "program": "dft", "known_error": "We haven't tested such a face's values against measurement."}, "notes": ["The surface stress is rough: in our test on one face of a metal, it went from 0.8 to 1.9 N/m with the mesh and the thickness.", "The cut breaks 9.7 Nb–Rh (2.57 to 2.68 Å), 9.7 Nb–Sb (3.04 to 3.10 Å), 7.3 Rh–Sb (2.64 Å), 4.9 Nb–Ga (3.04 Å) and 2.4 Rh–Ga (2.61 Å) bonds per nm², for the two new faces together.", "The slab's two sides differ, so its energy and stress are their means, and any pair of numbers is in the order of the terminations.", "The slab is bare and stoichiometric. A learned potential (PET-OMat) chose its cut and starting positions, from which r²SCAN relaxed it, with its middle held. A reconstruction may have been missed.", "The values leave out spin–orbit coupling.", "The remaining notes are on the crystal's structure and ground state.", "In an intermetallic compound, boride, carbide or silicide of a transition metal, the gap in r²SCAN can be too wide as well as too narrow."], "caution": "Some of these results are doubtful; see the notes after them.", "values": {"mean_surface_energy_J_per_m2": 2.1, "ionisation_energy_eV": null, "electron_affinity_eV": null, "mean_tensile_surface_stress_averaged_over_directions_N_per_m": 3.0, "outer_atoms_move_out_from_slab_middle_A": [{"Rh": -0.22}, {"Nb": -0.28, "Sb": 0.12}]}, "structure": {"cell": {"a": 6.069, "c": 12.111}, "sites": [["Nb", "8c", 0, 0, 0.2441], ["Rh", "8d", 0.2461, 0.25, 0.125], ["Ga", "4a", 0, 0, 0], ["Sb", "4b", 0, 0, 0.5]], "relaxed_in": "r²SCAN", "starting_structure": "a calculated one from the Open Quantum Materials Database", "slab": {"atoms": 36, "thickness_A": 16.3, "surface_cell": {"a": 6.07, "b": 7.42, "gamma": 114.1}}}, "ground_state": {"method": "r²SCAN", "program": "dft", "energy_above_hull_meV_per_atom": 3, "magnetic_order": "none"}, "notes_on_the_results": {"notes": ["Once relaxed, the slab seems to have an electric field inside, which tilts its levels from one face to the other. So its levels are unreliable, and aren't given as values.", "The slab has no gap, because its faces have states of their own or charge passes between them. Moments or a larger reconstruction could open a gap and lower the energy.", "Another cut of this face gives 2.09 J/m², as the mean of its two sides.", "Another cut of this face gives 2.1 J/m²."]}, "run_times": {"this_property": ["The learned potential PET-OMat, first guess at the structure, which DFT may not use (12 atoms): 11 s on 4 vCPUs (AMD EPYC).", "The learned potential PET-OMat, screening and relaxations of candidate slabs, 4 runs (at most 128 atoms): from 30 s (1 face) to 3.9 min (13 faces) on 16 vCPUs, summing to 6.2 min.", "r²SCAN relaxation in a fixed cell, 18 runs (cell with vacuum): from 22 s (24 atoms, 16 k-points, 7 steps) to 5.6 min (72 atoms, 20 k-points, 6 steps) on 16 vCPUs, summing to 25 min.", "r²SCAN single point, 28 runs: from 12 s (24 atoms, 12 k-points, cell with vacuum) to 5.7 min (72 atoms, 36 k-points, cell with vacuum) on 16 vCPUs, summing to 41 min.", "r²SCAN single point, 4 runs: from 31 s (24 atoms, 16 k-points, cell with vacuum) to 43 s (12 atoms, 140 k-points) on 4 vCPUs, summing to 2.4 min.", "r²SCAN single point with band energies, 2 runs (cell with vacuum): 3.7 min (72 atoms, 36 k-points, bands at 14 k-points) and 4.5 min (60 atoms, 64 k-points, bands at 20 k-points) on 16 vCPUs (AMD EPYC).", "r²SCAN single point with band energies (12 atoms, 75 k-points, bands at 1 k-point): 9 s on 4 vCPUs (AMD EPYC).", "HSE06 single point with band energies (12 atoms, 75 k-points, bands at 3 k-points): 47 s on 16 vCPUs (AMD EPYC).", "HSE06 single point, 6 runs (cell with vacuum): from 1.7 min (24 atoms, 12 k-points) to 9.4 min (48 atoms, 8 k-points) on 16 vCPUs, summing to 22 min.", "Together these used 28 vCPU-hours.", "These runs were for 6 cuts of its faces together."]}}